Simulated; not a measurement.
{"material": "amorphous Al₆₈Y₂₇Sr₅ oxide", "family": "amorphous high-κ oxides", "design": {"base": "Al", "second": "Sr", "second_percent": 5, "third": "Y", "third_percent": 27, "fourth": null, "fourth_percent": 0, "nitrogen": 0}, "nominal_atomic_percent": {"Al": 27.47, "O": 59.6, "Sr": 2.02, "Y": 10.91}, "method": "One cell of this glass, which learned potentials quenched from the melt and DFT then relaxed. One cell's values scatter about the glass's. Springs kept the hot anions from pairing. So fast a quench leaves more disorder than a real glass has, and the composition may really crystallise or unmix. VASP then calculated the cells in r²SCAN+rVV10 at one k-point, without spin. A cell counts as relaxed if no force is over 0.15 eV/Å. A learned potential proposes how the ions follow a strain or a field, and directions in which it slides are pinned. That can leave one cell's modulus a fifth too high. The moduli are Voigt's averages, an upper bound. Neighbours are counted within 1.32 times the cation's usual distance to its three nearest anions, and their means are over the cations. The mean bond length averages each kind of bond's median. The formation energy is from the elements' crystals and molecules, whose runs had their own cutoff and k-meshes, with no correction. The electrons' responses are plain r²SCAN's. The spectrum is of independent electrons on a finer mesh, with the empty bands raised by HSE06's shift. Tauc's line is fitted where α is 30,000 to 200,000 per cm, and no gap is given where it ends well below the cells' lowest transitions. The index is at 633 nm, from ε∞ in a finite field, with that spectrum's dispersion.", "check_against_measurements": {"summary": "Against measurements on dense films and bulk glasses of oxides and oxynitrides, this method's mean error, and its root-mean-square error in a change, were: density 1% low and 5% (45 cases); Young's modulus 18% low and 21% (29 cases); index 1% high and 3% (34 cases); dielectric constant κ 3% low and 37% (76 cases); Tauc gap 13% low and 23% (31 cases, and 1 with no value). Over amorphous materials of all sorts, they were 1% high and 2% for 50 bond lengths, and 1% high and 13% for 53 coordination numbers. No formation energy or thermal conductivity was compared.", "properties": {"density": {"bar": "met", "least_change_taken_as_resolved": "12%"}, "Young's modulus": {"bar": "missed, with an error in a change of 21% (23% among films), against a bar of 11% and 64% for predicting no change", "least_change_taken_as_resolved": "26%"}, "refractive index": {"bar": "missed, with an error in a change of 4.1% among films, against a bar of 3.5% and 19% for predicting no change", "least_change_taken_as_resolved": "7%"}, "dielectric constant κ": {"bar": "missed, with an error in a change of 37% (45% among films), against a bar of 15% and 90% for predicting no change", "least_change_taken_as_resolved": "57%"}, "Tauc gap": {"bar": "missed, with an error in a change of 23%, against a bar of 9% and 39% for predicting no change", "least_change_taken_as_resolved": "26%"}, "mean bond length": {"bar": "missed, with an error in a change of 2.7% among films, against a bar of 2% and 22% for predicting no change", "least_change_taken_as_resolved": "4%"}, "mean coordination number": {"bar": "missed, with an error in a change of 13% (15% among films), against a bar of 10% and 69% for predicting no change", "least_change_taken_as_resolved": "17%"}}}, "atoms_in_the_cell": {"Al": 28, "O": 59, "Sr": 2, "Y": 10}, "density_g_per_cm3": 3.847, "youngs_modulus_gpa": 131.108, "mean_coordination": 5.15, "mean_bond_length_angstrom": 2.021, "formation_energy_ev_per_atom": -3.41, "static_dielectric_constant": 11.23, "refractive_index": 1.766, "tauc_gap_ev": 5.787, "bulk_modulus_gpa": 104.388, "shear_modulus_gpa": 50.791, "electronic_dielectric_constant": 3.06, "hse06_gap_between_levels_at_gamma_ev": 5.296, "failures": [], "structure_from_the_learned_potential": {"cubic_cell_side_angstrom": 10.645, "positions_angstrom": {"Al": [[7.268, 2.338, 5.548], [8.659, 8.708, 10.235], [0.871, 5.825, 4.441], [2.35, 7.884, 5.531], [5.157, 6.691, 6.747], [5.217, 0.434, 4.127], [4.519, 2.235, 9.84], [2.023, 3.96, 2.093], [3.218, 7.505, 9.274], [6.197, 0.979, 1.115], [2.67, 9.957, 3.202], [5.471, 9.249, 9.795], [7.753, 6.624, 5.241], [3.167, 10.408, 0.006], [6.54, 1.01, 8.277], [6.23, 7.245, 1.099], [2.539, 4.557, 9.827], [1.286, 2.883, 4.815], [7.924, 6.506, 8.068], [5.262, 4.131, 1.548], [7.908, 5.13, 2.61], [5.38, 5.391, 9.478], [9.002, 4.3, 5.787], [8.816, 0.907, 10.314], [1.165, 1.605, 10.091], [0.604, 9.374, 1.321], [4.979, 8.032, 4.373], [2.885, 4.665, 6.641]], "O": [[1.27, 7.792, 1.15], [10.132, 2.031, 10.576], [10.376, 5.364, 9.91], [6.374, 9.878, 8.372], [8.937, 2.598, 5.076], [2.003, 4.481, 8.142], [5.529, 2.581, 0.715], [7.077, 4.043, 5.909], [2.968, 1.489, 10.209], [5.88, 9.56, 4.807], [7.459, 1.099, 6.767], [3.492, 0.405, 4.252], [3.474, 9.332, 9.235], [2.869, 3.31, 5.523], [3.133, 8.279, 3.843], [7.853, 6.73, 1.817], [1.736, 3.55, 0.373], [5.144, 0.207, 10.558], [5.477, 7.791, 2.63], [1.292, 2.753, 3.085], [9.642, 9.952, 6.838], [7.692, 1.841, 9.342], [9.549, 8.755, 1.158], [1.219, 10.432, 0.011], [6.832, 7.368, 7.013], [2.154, 6.035, 5.756], [6.429, 4.223, 2.846], [6.993, 8.643, 0.135], [5.907, 0.194, 2.586], [4.727, 7.888, 0.104], [8.989, 4.311, 1.494], [7.105, 5.272, 9.009], [4.571, 5.018, 6.639], [1.616, 7.488, 8.414], [1.221, 5.484, 2.711], [9.545, 3.732, 7.617], [7.939, 0.694, 1.149], [0.973, 1.12, 8.362], [9.308, 10.134, 9.494], [0.615, 7.529, 4.634], [1.679, 9.359, 6.274], [9.022, 7.513, 8.992], [8.914, 6.019, 6.635], [4.251, 4.007, 9.635], [5.674, 5.57, 0.598], [0.234, 4.367, 5.257], [8.771, 10.641, 3.932], [0.917, 10.109, 2.909], [0.754, 1.391, 5.515], [4.107, 7.89, 6.038], [3.745, 4.363, 2.407], [3.226, 9.669, 1.583], [8.606, 5.401, 4.214], [2.828, 6.155, 10.427], [4.996, 1.765, 8.231], [4.661, 6.712, 8.505], [5.925, 6.486, 4.899], [5.752, 1.97, 4.771], [8.317, 8.196, 4.735]], "Sr": [[2.982, 0.864, 6.68], [9.604, 1.96, 2.743]], "Y": [[8.831, 3.854, 9.84], [7.638, 9.314, 2.797], [0.636, 9.493, 8.322], [10.463, 9.559, 4.838], [3.279, 7.29, 1.706], [10.265, 6.338, 1.188], [0.253, 5.826, 7.893], [7.501, 9.495, 6.396], [5.161, 4.175, 4.705], [9.866, 1.588, 7.002]]}}, "structure_relaxed_by_dft": {"cubic_cell_side_angstrom": 10.606, "positions_angstrom": {"Al": [[7.255, 2.333, 5.524], [8.618, 8.669, 10.2], [0.87, 5.802, 4.424], [2.337, 7.852, 5.525], [5.141, 6.669, 6.723], [5.191, 0.438, 4.11], [4.518, 2.219, 9.791], [2.009, 3.944, 2.076], [3.212, 7.481, 9.262], [6.179, 0.975, 1.101], [2.653, 9.929, 3.192], [5.433, 9.209, 9.734], [7.717, 6.592, 5.227], [3.152, 10.379, 0.007], [6.517, 1.0, 8.239], [6.184, 7.22, 1.088], [2.523, 4.522, 9.783], [1.293, 2.854, 4.796], [7.9, 6.472, 8.036], [5.241, 4.121, 1.541], [7.876, 5.115, 2.602], [5.359, 5.36, 9.424], [8.984, 4.288, 5.759], [8.788, 0.896, 10.28], [1.172, 1.638, 10.071], [0.59, 9.353, 1.311], [4.943, 8.002, 4.357], [2.879, 4.633, 6.617]], "O": [[1.255, 7.775, 1.103], [10.089, 2.028, 10.546], [10.358, 5.327, 9.877], [6.345, 9.83, 8.317], [8.919, 2.597, 5.047], [1.987, 4.438, 8.105], [5.517, 2.579, 0.707], [7.064, 4.04, 5.885], [2.971, 1.489, 10.168], [5.846, 9.525, 4.786], [7.453, 1.101, 6.747], [3.468, 0.415, 4.244], [3.439, 9.316, 9.186], [2.877, 3.284, 5.493], [3.105, 8.254, 3.835], [7.808, 6.717, 1.81], [1.716, 3.511, 0.365], [5.135, 0.214, 10.495], [5.434, 7.759, 2.621], [1.286, 2.738, 3.068], [9.619, 9.906, 6.831], [7.647, 1.828, 9.325], [9.497, 8.738, 1.168], [1.211, 10.417, 0.02], [6.821, 7.327, 6.964], [2.169, 6.002, 5.722], [6.402, 4.207, 2.841], [6.945, 8.597, 0.114], [5.865, 0.194, 2.566], [4.665, 7.87, 0.1], [8.953, 4.294, 1.485], [7.079, 5.235, 8.963], [4.564, 4.994, 6.647], [1.62, 7.453, 8.379], [1.226, 5.476, 2.69], [9.504, 3.718, 7.595], [7.917, 0.667, 1.156], [0.978, 1.145, 8.338], [9.274, 10.088, 9.456], [0.608, 7.5, 4.637], [1.684, 9.333, 6.263], [8.996, 7.46, 8.98], [8.899, 6.002, 6.607], [4.233, 3.984, 9.584], [5.645, 5.551, 0.583], [0.253, 4.34, 5.242], [8.691, 0.011, 3.98], [0.902, 10.079, 2.899], [0.755, 1.36, 5.483], [4.089, 7.866, 6.02], [3.723, 4.364, 2.39], [3.214, 9.647, 1.583], [8.592, 5.388, 4.193], [2.813, 6.11, 10.39], [4.978, 1.763, 8.172], [4.664, 6.71, 8.48], [5.888, 6.457, 4.874], [5.734, 1.963, 4.762], [8.29, 8.156, 4.7]], "Sr": [[2.99, 0.853, 6.676], [9.572, 1.944, 2.738]], "Y": [[8.796, 3.835, 9.807], [7.599, 9.273, 2.795], [0.659, 9.465, 8.302], [10.429, 9.54, 4.829], [3.24, 7.241, 1.714], [10.216, 6.317, 1.175], [0.253, 5.802, 7.862], [7.495, 9.468, 6.349], [5.137, 4.154, 4.699], [9.84, 1.584, 6.983]]}}, "run_times": ["melt and quench on the learned potential PET-MAD-S 1.6 (with VASP's single points, to correct its pressure), 6 runs (99 atoms): 3,984 to 11,022 s each on 4 vCPUs (AMD EPYC, Intel Xeon).", "r²SCAN+rVV10 relaxation in VASP, 6 runs (99 atoms): 216 to 707 s each on 16 vCPUs (AMD EPYC, Intel Xeon).", "r²SCAN response to a field in VASP, 4 runs (99 atoms): 1,323 to 1,941 s each on 16 vCPUs (AMD EPYC).", "r²SCAN+rVV10 force constants in VASP, 4 runs (99 atoms): 408 to 639 s each on 16 vCPUs (AMD EPYC, Intel Xeon).", "r²SCAN+rVV10 elastic constants in VASP, 6 runs (99 atoms): 701 to 1,044 s each on 16 vCPUs (AMD EPYC, Intel Xeon).", "HSE06 levels in VASP, 4 runs (99 atoms): 157 to 180 s each on 16 vCPUs (AMD EPYC, Intel Xeon).", "r²SCAN optical spectrum in VASP, 4 runs (99 atoms): 482 to 807 s each on 16 vCPUs (AMD EPYC)."]}